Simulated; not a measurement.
{"formula": "Ga2SeS2", "space_group": "I4_1md", "property": "infrared spectrum", "method": {"name": "r²SCAN+rVV10, from the harmonic vibrations at Γ and the Born charges, with the response to a field in r²SCAN", "program": "dft", "known_error": "In our tests of r²SCAN on 200 measured infrared and Raman lines of 41 crystals, half of the frequencies were within 1.6% and nine in ten within 7%, soft ones worst, but no intensity was compared with a measurement."}, "notes": ["By symmetry, the optical modes are 5B1 + 2B2, seen in Raman spectra alone; 4A1 + 7E, seen in both Raman and infrared spectra; and 2A2, seen in neither.", "Only a few kinds of bond are examined in naming a mode's motion, so it may also stretch others.", "The lines are at their harmonic, transverse frequencies. Stability away from Γ wasn't calculated. Intensities are areas, averaged over directions and for a mole of the formula as it's written. A relative one has the largest as 100, and is null where symmetry forbids the line. Brackets give the direction of the field that is absorbed. Only the main shares of the kinetic energy are given.", "The remaining notes are on the crystal's structure and ground state.", "The gap in r²SCAN+rVV10 is typically 20 to 30% too narrow, by our tests."], "structure": {"cell": {"a": 6.854, "c": 10.354}, "sites": [["Ga", "8b", 0, 0.2292, 0], ["Se", "4a", 0, 0, 0.6108], ["S", "8b", 0, 0.252, 0.2198]], "relaxed_in": "r²SCAN+rVV10", "starting_structure": "a calculated one from the Open Quantum Materials Database"}, "values": {"infrared_active_lines": 11, "strongest_line_cm-1": 273, "its_intensity_km_per_mol": 557, "total_intensity_km_per_mol": 1219, "highest_polar_longitudinal_frequency_cm-1": 386, "lines": [{"frequency_cm-1": 61, "symmetry": "E (⊥ c)", "relative_intensity": 1, "raman_active": true, "kinetic_energy": "Se 85%"}, {"frequency_cm-1": 67, "symmetry": "B2", "relative_intensity": null, "raman_active": true, "kinetic_energy": "Ga 74%, S 26%"}, {"frequency_cm-1": 75, "symmetry": "E (⊥ c)", "relative_intensity": 0, "raman_active": true, "kinetic_energy": "Ga 64%, Se 23%"}, {"frequency_cm-1": 94, "symmetry": "B1", "relative_intensity": null, "raman_active": true, "kinetic_energy": "Se 61%, Ga 34%"}, {"frequency_cm-1": 118, "symmetry": "A2", "relative_intensity": null, "raman_active": false, "kinetic_energy": "Ga 87%"}, {"frequency_cm-1": 119, "symmetry": "E (⊥ c)", "relative_intensity": 2, "raman_active": true, "kinetic_energy": "Ga 59%, S 38%"}, {"frequency_cm-1": 146, "symmetry": "A1 (∥ c)", "relative_intensity": 5, "raman_active": true, "kinetic_energy": "Ga 54%, Se 37%"}, {"frequency_cm-1": 219, "symmetry": "B1", "relative_intensity": null, "raman_active": true, "kinetic_energy": "Ga 68%, S 27%"}, {"frequency_cm-1": 243, "symmetry": "A1 (∥ c)", "relative_intensity": 2, "raman_active": true, "kinetic_energy": "S 34%, Ga 34%, Se 32%", "motion": "stretches Ga–Se"}, {"frequency_cm-1": 253, "symmetry": "E (⊥ c)", "relative_intensity": 22, "raman_active": true, "kinetic_energy": "Se 59%, Ga 29%", "motion": "stretches Ga–Se"}, {"frequency_cm-1": 257, "symmetry": "B2", "relative_intensity": null, "raman_active": true, "kinetic_energy": "S 74%, Ga 26%", "motion": "stretches Ga–S"}, {"frequency_cm-1": 262, "symmetry": "B1", "relative_intensity": null, "raman_active": true, "kinetic_energy": "Ga 56%, Se 33%", "motion": "stretches Ga–Se"}, {"frequency_cm-1": 273, "symmetry": "E (⊥ c)", "relative_intensity": 100, "raman_active": true, "kinetic_energy": "S 73%, Ga 27%", "motion": "stretches Ga–S"}, {"frequency_cm-1": 282, "symmetry": "A2", "relative_intensity": null, "raman_active": false, "kinetic_energy": "S 87%", "motion": "stretches Ga–S"}, {"frequency_cm-1": 326, "symmetry": "E (⊥ c)", "relative_intensity": 28, "raman_active": true, "kinetic_energy": "S 62%, Ga 38%", "motion": "stretches Ga–S"}, {"frequency_cm-1": 337, "symmetry": "B1", "relative_intensity": null, "raman_active": true, "kinetic_energy": "S 70%, Ga 30%", "motion": "stretches Ga–S"}, {"frequency_cm-1": 339, "symmetry": "A1 (∥ c)", "relative_intensity": 51, "raman_active": true, "kinetic_energy": "S 78%, Ga 22%", "motion": "stretches Ga–S"}, {"frequency_cm-1": 347, "symmetry": "E (⊥ c)", "relative_intensity": 0, "raman_active": true, "kinetic_energy": "S 75%, Ga 24%", "motion": "stretches Ga–S"}, {"frequency_cm-1": 370, "symmetry": "A1 (∥ c)", "relative_intensity": 7, "raman_active": true, "kinetic_energy": "S 57%, Ga 41%", "motion": "stretches Ga–S"}, {"frequency_cm-1": 402, "symmetry": "B1", "relative_intensity": null, "raman_active": true, "kinetic_energy": "S 87%", "motion": "stretches Ga–S"}]}, "ground_state": {"method": "r²SCAN+rVV10", "program": "dft", "energy_above_hull_meV_per_atom": 9, "magnetic_order": "none"}, "notes_on_the_results": {"notes": ["The Born charges, as means over directions and each element's atoms, are 2.40 for Ga, −1.35 for Se and −1.72 for S. A line's dipole needn't follow from the mean Born charges, since their principal values run from 1.61 to 3.54 for Ga, from −2.41 to −0.63 for Se and from −2.18 to −1.04 for S."]}, "run_times": {"this_property": ["r²SCAN+rVV10 finite-difference Γ-point phonons with their ground state (10 atoms, 75 k-points): 51 s on 16 vCPUs (AMD EPYC).", "r²SCAN DFPT permittivity and Born charges with their ground state (10 atoms, 75 k-points, further k-points of its own for the field's response): 14 s on 16 vCPUs (AMD EPYC).", "Together these used 17 vCPU-minutes."]}}